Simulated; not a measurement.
{"formula": "Mg2CdO3", "space_group": "P-3m1", "property": "Seebeck coefficient against doping and temperature", "of": {"carriers": "holes"}, "method": {"name": "Boltzmann equation at a constant relaxation time, on r²SCAN's bands with spin–orbit coupling", "program": "The DFT code and BoltzTraP2 26.3.1", "known_error": "In our only tests with gaps over 1 eV in r²SCAN, on three oxides and TiCoSb, whose gaps reach 2.2 eV, it fell short of all 14 measured coefficients, typically by a third."}, "notes": ["BoltzTraP2 interpolated the bands from 360 k-points that symmetry leaves distinct, and misses further points near the edges by about 2 meV.", "Each mass is that of one parabolic band with as many holes and the same conductivity or Seebeck coefficient.", "The values without an axis are for grains of all orientations side by side.", "While one sign of carrier conducts, the coefficient depends on how the relaxation time changes with energy, and not on its length. The second set of values has scattering in proportion to the density of states, which in doped crystals missed measurements by more, nearly always falling short, and sometimes had the wrong sign.", "Doping only moves the Fermi level in the static crystal's bands, which is crude at 10²¹ per cm³. Phonon drag and polarons are left out, and whether the crystal can be so doped or so heated isn't calculated.", "The remaining notes are on the crystal's structure and ground state.", "The gap in r²SCAN is typically 20 to 30% too narrow, by our tests."], "caution": "Some of these results are doubtful; see the notes after them.", "values": {"net_doping_per_cm3": [1e+18, 1e+19, 1e+20, 1e+21], "seebeck_coefficient_microvolt_per_K": {"300 K": [792, 594, 396, 204], "600 K": [864, 665, 467, 270], "900 K": [900, 702, 503, 306]}, "seebeck_coefficient_with_scattering_by_density_of_states_microvolt_per_K": {"300 K": [696, 499, 308, 153], "600 K": [819, 621, 424, 234], "900 K": [871, 673, 475, 280]}, "seebeck_coefficient_by_axis_microvolt_per_K": {"a": {"300 K": [776, 578, 382, 197], "600 K": [866, 668, 470, 274], "900 K": [909, 711, 513, 316]}, "c": {"300 K": [805, 606, 408, 210], "600 K": [862, 664, 465, 267], "900 K": [892, 694, 496, 297]}}, "conductivity_over_relaxation_time_1e18_per_ohm_m_s": {"300 K": [0.015, 0.15, 1.5, 15], "600 K": [0.013, 0.13, 1.3, 13], "900 K": [0.012, 0.12, 1.2, 12]}, "conductivity_over_relaxation_time_by_axis_1e18_per_ohm_m_s": {"a": {"300 K": [0.01, 0.1, 0.99, 9.5], "600 K": [0.0087, 0.087, 0.87, 8.5], "900 K": [0.0081, 0.081, 0.81, 8.0]}, "c": {"300 K": [0.024, 0.24, 2.4, 25], "600 K": [0.023, 0.23, 2.3, 22], "900 K": [0.02, 0.2, 2.0, 20]}}, "fermi_level_below_the_valence_band_top_eV": {"300 K": [-0.15, -0.09, -0.03, 0.04], "600 K": [-0.38, -0.26, -0.14, -0.02], "900 K": [-0.63, -0.45, -0.27, -0.09]}, "conductivity_mass_in_electron_masses": {"300 K": [1.9, 1.9, 1.9, 1.9], "600 K": [2.1, 2.1, 2.1, 2.1], "900 K": [2.3, 2.3, 2.3, 2.4]}, "seebeck_mass_in_electron_masses": {"300 K": [10, 10, 10, 10], "600 K": [8.8, 8.8, 8.8, 8.6], "900 K": [7.8, 7.8, 7.8, 7.6]}, "highest_power_factor_over_relaxation_time_1e10_W_per_m_K2_s": {"300 K": 62, "600 K": 96, "900 K": 110}, "doping_at_that_power_factor_per_cm3": {"300 K": 1e+21, "600 K": 1e+21, "900 K": 1e+21}, "seebeck_coefficient_at_that_power_factor_microvolt_per_K": {"300 K": 204, "600 K": 270, "900 K": 306}, "gap_of_these_bands_eV": 2.73}, "structure": {"cell": {"a": 3.08, "c": 7.702}, "sites": [["Mg", "2d", "1/3", "2/3", 0.344], ["Cd", "1a", 0, 0, 0], ["O", "1b", 0, 0, 0.5], ["O", "2d", "1/3", "2/3", 0.8055]], "relaxed_in": "r²SCAN", "starting_structure": "a calculated one from the Open Quantum Materials Database"}, "ground_state": {"method": "r²SCAN", "program": "dft", "energy_above_hull_meV_per_atom": 53, "magnetic_order": "none"}, "notes_on_the_results": {"notes": ["The bands have a gap of 2.73 eV, against a gap of 2.73 eV without spin–orbit coupling.", "Within 0.3 eV of their top, the valence bands have maxima at A (one valley, shared by 2 bands), at a point near k = (0.14, 0.14, 0) (6 valleys, 0.03 eV lower) and at L (3 valleys, 0.13 eV lower). Here k is in the reciprocal axes of the conventional cell. Valleys with a barrier of under 15 meV between them count as one.", "The highest power factor is sought among the dopings of 10¹⁷ to 10²¹ per cm³ that give the coefficient the carriers' own sign, and leave the Fermi level within 0.5 eV of the gap. At 300, 600 and 900 K it is still rising at one of those limits."]}, "run_times": {"this_property": ["r²SCAN+SOC single point with band energies, 2 runs (6 atoms, 144 k-points): 11 s (bands at 74 k-points) and 14 s (bands at 69 k-points) on 4 vCPUs (AMD EPYC).", "r²SCAN+SOC single point with band energies (6 atoms, 144 k-points, bands at 253 k-points): 9 s on 16 vCPUs (AMD EPYC).", "BoltzTraP2, band interpolation and Boltzmann transport (6 atoms, 8 bands, 360 irreducible k-points): 12 s on 4 vCPUs (AMD EPYC).", "BoltzTraP2, band interpolation and search for valleys (6 atoms, 8 bands, 360 irreducible k-points): 6 s on 4 vCPUs (AMD EPYC).", "Together these used 5.3 vCPU-minutes."]}}